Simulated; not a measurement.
{"formula": "KS2O3", "space_group": "Cc", "property": "point defect", "of": {"defect": "K vacancy", "site": ["K", "4a", 0.1551, 0.4118, 0.0613]}, "method": {"name": "r²SCAN supercell at one k-point, searched from several starting structures in PBEsol, corrected for its size, and set against HSE06's band edges", "program": "VASP 6.6.1, with our DFT code for the band edges and the permittivity, and pydefect 0.10.1 for the correction"}, "notes": ["The remaining notes are on the crystal's structure and ground state.", "The gap in r²SCAN is typically 20 to 30% too narrow, by our tests."], "caution": "Some of these results are doubtful; see the notes after them.", "structure": {"cell": {"a": 22.225, "b": 8.005, "c": 10.137, "beta": 102.48}, "sites": [["K", "4a", 0, 0.0725, 0], ["K", "4a", 0.1551, 0.4118, 0.0613], ["K", "4a", 0.2053, 0.1151, 0.6763], ["K", "4a", 0.2918, 0.3453, 0.3906], ["S", "4a", 0.0099, 0.4468, 0.1759], ["S", "4a", 0.0319, 0.3104, 0.3458], ["S", "4a", 0.0551, 0.3165, 0.7326], ["S", "4a", 0.1188, 0.1941, 0.3451], ["S", "4a", 0.2727, 0.1699, 0.0069], ["S", "4a", 0.3639, 0.3707, 0.7187], ["S", "4a", 0.3688, 0.2108, 0.023], ["S", "4a", 0.3783, 0.1429, 0.8372], ["O", "4a", 0.0136, 0.1993, 0.6497], ["O", "4a", 0.0585, 0.3012, 0.877], ["O", "4a", 0.1153, 0.3315, 0.6979], ["O", "4a", 0.1162, 0.058, 0.4388], ["O", "4a", 0.1179, 0.1438, 0.2062], ["O", "4a", 0.1674, 0.3167, 0.3959], ["O", "4a", 0.2405, 0.299, 0.9168], ["O", "4a", 0.2595, 0.0012, 0.9537], ["O", "4a", 0.2656, 0.1891, 0.1463], ["O", "4a", 0.2972, 0.3908, 0.6711], ["O", "4a", 0.3917, 0.5041, 0.8089], ["O", "4a", 0.395, 0.3293, 0.6102]], "relaxed_in": "r²SCAN", "starting_structure": "a measured one from the Crystallography Open Database"}, "values": {"stable_charges": null, "transition_levels": null, "formation_energy_with_fermi_level_at_valence_band_top_eV": null, "formation_energy_with_fermi_level_in_mid_gap_eV": null}, "ground_state": {"method": "r²SCAN", "program": "our DFT code", "energy_above_hull_meV_per_atom": 39, "magnetic_order": "none"}, "notes_on_the_results": {"notes": ["Charges from +3 to −1 were calculated, in a supercell of 96 atoms whose images lie 11.8 Å apart. There, at one mean-value k-point, away from Γ, VASP relaxed 19 defect structures with PBEsol, and then, with r²SCAN, the best at each charge that the defect held. A relaxation stops, often at its first step in the second functional, once it is predicted to gain under 4 meV more in the first or 8 meV in the second, and that gain is counted. One that runs out of steps may have up to 50 meV left. The size correction (after Kumagai and Oba) uses a static permittivity taken as 5.4 to 6.0 by axis. In our DFT code's perturbation theory with r²SCAN a polar vibration is too near zero in frequency to fix the permittivity, and that vibration is taken as real and very soft. Of three sites it is on the one that is lowest at a charge of +1, by 0.03 and 0.21 eV in PBEsol. Its other charges were started only there, and on another site its levels may differ. Of the four sites that K has, only three were calculated.", "The band edges are HSE06's, by our DFT code, 5.1 eV apart. Aligned by the mean electrostatic potential, HSE06's valence-band top lies 0.55 eV below r²SCAN's, and its conduction-band bottom 0.39 eV above r²SCAN's, whose gap is 4.18 eV with the supercell's settings. Unless it is said below, a deep level stays put while those edges move, so its depth changes by that edge's shift.", "The defect's levels aren't settled, since at a charge of +1 and 0 a run didn't finish or didn't settle.", "The study goes on without counting those runs of the defect, so none of the numbers below is settled. As the Fermi level rises through the gap, the defect's charge goes from 0 to −1. (0/−1) lies 1.76 eV above the valence-band top and 3.35 eV below the conduction-band bottom: its hole traps itself on a bonded pair of S that were 2.00 Å apart. That comes from the closed shell's own orbital, counted from the band edge, which avoids the self-interaction that spreads such a carrier. This level moves with that edge, so HSE06's shift is no part of its depth.", "At a charge of −1, its 6 nearest O (at first 2.67 to 3.01 Å away) move by up to 0.4 Å outwards. At a charge of 0 the defect has the trapped hole. It is shared by two S that were already bonded, and hold 40% and 35% of its orbital. Their bond shortens from 2.00 to 1.96 Å. The first S's bond to K, of 3.36 Å, lengthens by 0.33 Å.", "Formation energy, not settled: 0.12 eV with the Fermi level in mid-gap (0.92 eV at the valence-band top and −2.44 eV at the conduction-band bottom), under the conditions of growth that favour the defect most, with a chemical potential, counted from the element at 0 K, of −3.46 eV for K, in equilibrium with elemental S, solid K₂SO₄ from the Materials Project and solid K₂S₂O₇ from the Materials Project. Where the energy is below zero, the defect would form until it had moved the Fermi level. These energies put the crystal 39 meV per atom above its competing phases of other formulas, so it is taken as level with them, which narrows the chemical potentials' range or fixes them.", "At a charge of 0 the defect can capture an electron from the conduction-band bottom, which frees 3.35 eV. Its luminescence isn't settled, since its levels aren't, so these numbers are only for information. The atoms then move, by 8.0 amu^½ Å in mass-weighted distance, and give 1.23 eV to phonons, so the emission peaks at 2.13 eV. Of that relaxation, 0.31 eV is the correction for the cell's size, mostly for the ions' polarisation beyond it. The motion and its forces are only those within the cell. By the forces that set off that motion, the phonons' mean energy is 56 meV, and so the Huang–Rhys factor is 22. That makes the band 0.62 eV wide at half its height in the cold, and 0.69 eV at 300 K. The two states' parabolas cross 0.92 eV up, which is the classical barrier to capture without light. Any error in HSE06's gap passes into these energies.", "At a charge of +1 and 0 at least one starting structure didn't settle, or rearranged the whole cell, and is left out."], "on_the_method": {"known_error": "This sort of defect wasn't checked systematically, but donors' levels deeper than 0.1 eV were 0.4 eV from measured ones on average, and anion vacancies' 0.6 eV; formation energies were 0.5 eV off for Schottky and Frenkel pairs, nearly all in halides, and a like calculation of neutral oxygen vacancies was 0.8 eV off."}}, "run_times": {"this_property": ["Our DFT code, r²SCAN single point (48 atoms, 15 k-points): 39 s on 4 vCPUs (Intel Xeon 6975P-C).", "Our DFT code, HSE06 single point with band energies (48 atoms, 9 k-points, bands at 2 k-points): 4.8 min on 32 vCPUs (Intel Xeon).", "Our DFT code, r²SCAN single point with band energies (48 atoms, 30 k-points, bands at 4 k-points): 99 s on 4 vCPUs (Intel Xeon Platinum 8259CL).", "Our DFT code, r²SCAN DFPT Γ-point phonons, permittivity and Born charges with their ground state (48 atoms, 15 k-points, further k-points of its own for the field's response): 10 s on one H100 GPU.", "pydefect, finite-size charge corrections, 39 runs: 2 to 5 s each on 4 vCPUs, summing to 96 s.", "Its runs, timed or not, include those on the perfect crystal, and any on an element, but not those behind its hull of competing phases."]}}